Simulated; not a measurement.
{"formula": "Ba3In4O9", "space_group": "R32", "property": "Seebeck coefficient against doping and temperature", "of": {"carriers": "electrons"}, "method": {"name": "Boltzmann equation at a constant relaxation time, on HSE06's bands with spin–orbit coupling, as our own script fitted them to its levels and r²SCAN's", "program": "The DFT code and BoltzTraP2 26.3.1", "known_error": "In our only tests with gaps over 1 eV in r²SCAN, on three oxides and TiCoSb, whose gaps reach 2.2 eV, it fell short of all 14 measured coefficients, typically by a third. Our checks add no k-points between the lines that a note describes, so a value can occasionally be off by several times what they show, above all where many bands cross near an edge, as in a supercell."}, "notes": ["Each mass is that of one parabolic band with as many electrons and the same conductivity or Seebeck coefficient.", "The values without an axis are for grains of all orientations side by side.", "While one sign of carrier conducts, the coefficient depends on how the relaxation time changes with energy, and not on its length. The second set of values has scattering in proportion to the density of states, which in doped crystals missed measurements by more, nearly always falling short, and sometimes had the wrong sign.", "The highest power factor is sought among the dopings of 10¹⁷ to 10²¹ per cm³ that give the coefficient the carriers' own sign, and leave the Fermi level within 0.5 eV of the gap.", "Doping only moves the Fermi level in the static crystal's bands, which is crude at 10²¹ per cm³. Phonon drag and polarons are left out, and whether the crystal can be so doped or so heated isn't calculated.", "The remaining notes are on the crystal's structure and ground state.", "The gap of an oxide of Zn, Cd, In or tetravalent Sn in r²SCAN is often half the real one."], "caution": "Some of these results are doubtful; see the notes after them.", "structure": {"cell": {"a": 5.91, "c": 24.476}, "sites": [["Ba", "3a", 0, 0, 0], ["Ba", "6c", 0, 0, 0.4196], ["In", "6c", 0, 0, 0.1593], ["In", "6c", 0, 0, 0.2822], ["O", "9d", 0.4595, 0, 0], ["O", "18f", 0.0129, 0.5396, 0.4434]], "relaxed_in": "r²SCAN", "starting_structure": "a calculated one, made by putting other elements into a structure from the Materials Project or the Crystallography Open Database and relaxing it with the learned potential PET-OMat"}, "values": {"net_doping_per_cm3": [1e+18, 1e+19, 1e+20, 1e+21], "seebeck_coefficient_microvolt_per_K": {"300 K": [-329, -148, -40, null], "600 K": [-419, -227, -78, null], "900 K": [-472, -278, -111, null]}, "seebeck_coefficient_with_scattering_by_density_of_states_microvolt_per_K": {"300 K": [-285, -112, -22, null], "600 K": [-371, -182, -46, null], "900 K": [-422, -229, -70, null]}, "seebeck_coefficient_by_axis_microvolt_per_K": {"a": {"300 K": [-329, -148, -40, null], "600 K": [-419, -227, -78, null], "900 K": [-473, -278, -111, null]}, "c": {"300 K": [-329, -148, -40, null], "600 K": [-419, -227, -77, null], "900 K": [-472, -278, -110, null]}}, "conductivity_over_relaxation_time_1e18_per_ohm_m_s": {"300 K": [0.1, 0.98, 8.9, null], "600 K": [0.097, 0.96, 8.8, null], "900 K": [0.093, 0.93, 8.6, null]}, "conductivity_over_relaxation_time_by_axis_1e18_per_ohm_m_s": {"a": {"300 K": [0.095, 0.94, 8.5, null], "600 K": [0.092, 0.91, 8.4, null], "900 K": [0.089, 0.88, 8.3, null]}, "c": {"300 K": [0.11, 1.1, 9.8, null], "600 K": [0.11, 1.0, 9.6, null], "900 K": [0.1, 1.0, 9.4, null]}}, "fermi_level_above_the_conduction_band_bottom_eV": {"300 K": [-0.03, 0.05, 0.27, null], "600 K": [-0.12, 0.01, 0.26, null], "900 K": [-0.23, -0.04, 0.24, null]}, "conductivity_mass_in_electron_masses": {"300 K": [0.28, 0.29, 0.32, null], "600 K": [0.29, 0.29, 0.32, null], "900 K": [0.3, 0.3, 0.33, null]}, "seebeck_mass_in_electron_masses": {"300 K": [0.28, 0.28, 0.29, null], "600 K": [0.28, 0.28, 0.29, null], "900 K": [0.28, 0.28, 0.29, null]}, "highest_power_factor_over_relaxation_time_1e10_W_per_m_K2_s": {"300 K": 2.2, "600 K": 6.0, "900 K": 11}, "doping_at_that_power_factor_per_cm3": {"300 K": 1e+19, "600 K": 4e+19, "900 K": 7e+19}, "seebeck_coefficient_at_that_power_factor_microvolt_per_K": {"300 K": -130, "600 K": -135, "900 K": -134}, "gap_of_these_bands_eV": 3.07}, "ground_state": {"method": "r²SCAN", "program": "dft", "energy_above_hull_meV_per_atom": 18, "magnetic_order": "none"}, "notes_on_the_results": {"notes": ["The bands are r²SCAN's, corrected by a fit to HSE06's own levels at 35 k-points. Near the edges the fit misses a point that is left out of it by about 4 meV, on average.", "The bands have a gap of 3.07 eV, against a gap of 2.26 eV in r²SCAN with spin–orbit coupling.", "Within 0.3 eV of their bottom, the conduction bands have minima at Γ (one valley).", "The sums count the calculated bands' states within 1.2 eV of the band edges, with BoltzTraP2's limit on the Fermi function's argument (fd._FD_XMAX) set to 60. For the second set, our script finds the mean squared velocity at each energy in bins of 0.005 meV, on up to eight randomly shifted k-meshes.", "BoltzTraP2 interpolated the bands from 385 k-points that symmetry leaves distinct, and misses further points near the edges by about 1 meV. The crystal's lattice planes lie up to 8.2 Å apart, so each k-point near a band edge was put on a line of 16 across the zone, at right angles to those planes. As a check, the sums were repeated with lines of half as many, and with a Fourier series that is smoother from one line to the next, each time with other random shifts. That changes the given tables of Seebeck coefficients and conductivities by 1% or less, with a coefficient's size taken as at least 86 μV/K and at most 500.", "A null Seebeck coefficient at one doping is where the Fermi level would lie over 0.5 eV beyond the gap, which wasn't calculated."]}, "run_times": {"this_property": ["r²SCAN+SOC single point with band energies, 9 runs (16 atoms, 49 k-points): from 18 s (bands at 5 k-points) to 2.2 min (bands at 79 k-points) on 16 vCPUs, summing to 10 min.", "Gaussian-process model of a hybrid's correction to the bands, 3 runs: 2 s each on 4 vCPUs (AMD EPYC), summing to 6 s.", "HSE06+SOC single point with band energies, 3 runs (16 atoms, 25 k-points, light settings): from 4.8 min (bands at 12 k-points) to 8.5 min (bands at 9 k-points) on 16 vCPUs (AMD EPYC), summing to 18 min.", "BoltzTraP2, band interpolation and Boltzmann transport, 3 runs (16 atoms, 28 bands): from 35 s (237 irreducible k-points) to 42 s (385 irreducible k-points) on 4 vCPUs (AMD EPYC), summing to 1.9 min.", "BoltzTraP2, band interpolation and search for valleys (16 atoms, 28 bands, 155 irreducible k-points): 4 s on 4 vCPUs (AMD EPYC).", "Together these used 7.7 vCPU-hours."]}}